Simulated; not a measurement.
{"property": "formation energy and charge levels of a defect in a 2D semiconductor or insulator", "host": "monolayer HfS₂ (1T)", "formula": "HfS2", "defect": "La on a site of S", "symbol": "La_S", "series": ["Atoms on a site of S, in monolayer HfS₂, with what is put in changing", "Monolayers with La on the site of an anion, with the host changing"], "method": "Plane-wave PAW DFT in our DFT code, on a free-standing monolayer that repeats only in its plane, with no symmetry and no vibrations. r²SCAN+rVV10 made 73 rough relaxations in a cell of 36 sites at one k-point, from different sites, remade bonds, random moves and net spins, and from the lowest neutral shapes among 120 relaxations in a learned potential. The search had no starts from the learned potential PET-MAD. In 3,051 other cases its starts gave a neutral form over 0.1 eV (4% of a typical gap) below the other first starts' in 1.0%, and such a form of another defect in 2.4%. That test covered only neutral states. r²SCAN+rVV10 relaxed the lowest few at each charge in the main cell of 108 sites at Γ, and HSE06, which has no dispersion here, relaxed the lowest few of those, and each charge's shape at the next. r²SCAN+rVV10 also tried HSE06's lowest. rev-vdW-DF2 relaxed only r²SCAN+rVV10's lowest, or failing that HSE06's. Each of these three functionals has its own lattice, which is held. Forces were brought under 0.025 eV/Å. The charges from −2 to +2 were tried. The screened hybrid is a single point on HSE06's structure. It is r²SCAN with a share of exact exchange that follows the sheet's calculated screening, from 10% at short range to 100% at long range. Spin–orbit coupling is only in the values that name it, which are single points with any moment along the normal. Each listed charge's lowest state in the main cell was tested by our DFT code's search for lower electronic states. A charged cell is corrected to a lone defect by our own form of the dielectric-slab correction (after Komsa and others, Phys. Rev. X 4, 031044), with r²SCAN+rVV10's static polarisabilities and the far atoms' potentials. VASP 6.6.1 repeated r²SCAN+rVV10's structures as single points.", "lab_check_and_known_error": "This kind missed its lab check for levels, sites and ionisation energies, and passed it for the type of doping. The levels were measured by tunnelling in Mo and W dichalcogenides on substrates, while these sheets are free, and are themselves uncertain by 0.1 to 0.35 eV. With spin–orbit shifts added, HSE06's one-electron levels missed 21 measured depths by 0.30 eV on average (14% of the gap, against a mark of 10%), mostly by being shallower, and ordered 87% of clearly different pairs rightly. Its charge transition levels missed 12 by 0.29 eV (15%), the screened hybrid's by 0.27 (14%), and both ordered only 55% rightly. HSE06 had the measured type of doping in 24 of 26 cases, and the site, shape or spin in 10 of 14, some of them measured on thicker crystals, and two hosts' ionisation energies missed by 3% on average. Before doubtful measurements were set aside those were 25 of 29, 10 of 15 and, for three hosts, 6%. No formation energy was checked against a measurement. In r²SCAN+rVV10, and mostly in Mo and W dichalcogenides, a cell about twice as large moved formation energies and levels by 0.02 eV on average (under 1% of the mean energy or gap), though a shallow carrier's can move by 0.2. In that functional VASP repeated 49 formation energies to 0.02 eV on average (0.7% of their mean size), and 99 levels to under 0.01 eV (0.3% of the gap). In 59 cases from across this kind, a search with three times the starts found an HSE06 state that was over 0.1 eV lower (4% of a typical gap) at 10 of 195 charges, by up to 0.85 eV, though at none in a Mo or W dichalcogenide.", "definitions": "A defect counts as named while its guests stay near their sites and no other atom leaves its own by most of a bond. Other defects of the same atoms, such as swaps, weren't searched in full. Charge transition levels are thermodynamic, between the lowest shapes and spins found at each charge, and include the weakly screened energy of charging a sheet in vacuum. Of the band gaps, only the screened hybrid's and G₀W₀'s have that energy too, so a level just beyond another method's edge (a negative depth) can be inside a free sheet's gap. The screened hybrid's depths can be a few tenths of an eV too large, as its gap is mostly wider than G₀W₀'s and lacks spin–orbit coupling. A substrate or a dielectric would narrow the gap, and make donors and acceptors shallower. A carrier spreads over the cell if its mean weight on the outer half of the atoms is over 60% of that on all. A charge that is only such a carrier isn't counted, and a method that doesn't hold a charge has no value for its levels. A defect that is positive at mid-gap acts as a donor, and one that is negative as an acceptor, while a neutral one may still be a deep trap. There two charges are given where a level lies within 0.1 eV, and a neutral defect's spread carrier counts as given up. The screening length is 2π times the in-plane polarisability. One-electron levels are Kohn–Sham eigenvalues above that method's valence band, aligned by the far atoms with no charge correction. They're among the ten bands on either side of the last filled one, less those that spread over the cell. Without spin or spin–orbit coupling each holds two electrons. HSE06's solid reservoirs have r²SCAN+rVV10's cells, which are scaled to its own minimum unless they hold layers, chains or molecules. In a limit that is rich in one of the host's elements, the monolayer sets the other's, and no further compound is considered. A method in which the monolayer is unstable against its elements has no such limits. Heights count from the bent sheet, and nearest atoms are in Å from the defect's middle, with z along the normal. Moments are Hirshfeld's. A small v is a vacancy.", "notes": ["La_S(+1) is counted, in r²SCAN+rVV10 and the runs that start from it, with another shape. There: One La lies 1.07 Å outwards and 1.06 Å sideways from a site of S, with 3 S at 2.73, 2.93 and 3.17 Å and 4 Hf at 3.31, 3.58, 4.13 and 4.19 Å. The sheet bends by 0.5 Å across the cell.", "La_S(+1) has another spin within 0.05 eV in HSE06, so its spin is undecided.", "La_S(0) is counted, in r²SCAN+rVV10 and the runs that start from it, with a net spin of 1 μB and another shape. There: One La lies 1.04 Å outwards and 1.06 Å sideways from a site of S, with 3 S at 2.72, 2.92 and 3.18 Å and 4 Hf at 3.29, 3.54, 4.11 and 4.17 Å. The sheet bends by 0.4 Å across the cell.", "La_S(0) has another spin within 0.05 eV in HSE06, so its spin is undecided.", "At the charge -2, r²SCAN+rVV10 didn't hold a further electron at the defect.", "The charge +3 wasn't tried, and may be stable too."], "host_values": {"lattice_constants_Å": {"HSE06": [3.649], "r²SCAN+rVV10": [3.633], "rev-vdW-DF2": [3.629]}, "bonds_in_HSE06_Å": {"Hf–S": [2.55]}, "band_gap_eV": {"HSE06": 2.18, "screened hybrid": 3.05, "r²SCAN+rVV10": 1.63, "rev-vdW-DF2": 1.22, "r²SCAN+rVV10 with spin–orbit coupling": 1.56, "G₀W₀ from r²SCAN, on HSE06's structure": 3.04}, "valence_band_from_the_vacuum_eV": {"HSE06": -7.06, "screened hybrid": -7.5, "r²SCAN+rVV10": -6.71, "rev-vdW-DF2": -6.52, "r²SCAN+rVV10 with spin–orbit coupling": -6.64}, "static_screening_length_in_r²SCAN+rVV10_Å": 101.8, "carriers_trapped_by_the_perfect_sheet": {"about": "In the same cells and methods, the sheet with no defect was searched for a pair of holes or of electrons that traps itself, from joined atoms and broken bonds, and in HSE06 for a single carrier, from a few distortions. A positive depth means that they are lower trapped than in the band, and a negative one that the state is metastable. No barrier to trapping was calculated, and none of this was checked against a measurement.", "states": [{"carriers": "two holes", "structure_in_HSE06": "Of the host's atoms, these have drawn together: S–S from 3.65 to 2.09 Å. Of the host's atoms, these have drawn apart: Hf–S from 2.55 to 3.66 Å (×2). The sheet bends by 0.2 Å across the cell.", "transition": "(+2/0)", "above_the_valence_band_eV": {"HSE06": -0.27, "screened hybrid": 0.06, "r²SCAN+rVV10": -0.7}}]}, "formation_energy_eV_per_formula_unit": {"HSE06": -5.32, "r²SCAN+rVV10": -5.21, "rev-vdW-DF2": -4.72}}, "formation_energy_when_neutral_eV": {"caution": "Some of these results are doubtful; see the notes after them.", "from double-hcp La and α-S": {"HSE06": 3.11, "r²SCAN+rVV10": 2.94, "rev-vdW-DF2": 2.41, "r²SCAN+rVV10 in VASP": 2.96}, "on the two limits": "They are lower bounds, since a guest's own compounds with the host's elements may form first, which can raise them by several eV.", "Hf-rich, with La from double-hcp La": {"HSE06": 0.45, "r²SCAN+rVV10": 0.33, "rev-vdW-DF2": 0.05}, "S-rich, with La from double-hcp La": {"HSE06": 3.11, "r²SCAN+rVV10": 2.94, "rev-vdW-DF2": 2.41}, "notes_on_the_results": {"caution": ["The defect overlaps its images, so this value depends on the cell's size. In r²SCAN+rVV10 it moves by +0.17 eV from Γ to the zone's boundary. In r²SCAN+rVV10, rev-vdW-DF2 and r²SCAN+rVV10 in VASP a carrier spreads over the cell, unlike in HSE06. At the charge 0, r²SCAN+rVV10 has another shape or spin than HSE06, and rev-vdW-DF2 starts from that."]}}, "charge_with_the_Fermi_level_at_mid_gap": {"HSE06": "+2", "screened hybrid": "+2", "r²SCAN+rVV10": "+2", "rev-vdW-DF2": "+2 or +1"}, "charges_stable_within_the_gap": {"HSE06": [2, 1, 0], "screened hybrid": [2, 1, 0, -1]}, "charge_transition_levels": [{"transition": "(+2/+1)", "caution": "Some of these results are doubtful; see the notes after them.", "from_the_vacuum_eV": {"HSE06": -5.58, "screened hybrid": -5.63, "r²SCAN+rVV10": -5.69, "rev-vdW-DF2": -5.89, "r²SCAN+rVV10 with spin–orbit coupling": -5.68, "r²SCAN+rVV10 in VASP": -5.69}, "above_the_valence_band_eV": {"HSE06": 1.47, "screened hybrid": 1.86, "r²SCAN+rVV10": 1.02, "rev-vdW-DF2": 0.63, "r²SCAN+rVV10 with spin–orbit coupling": 0.96}, "below_the_conduction_band_eV": {"HSE06": 0.71, "screened hybrid": 1.19, "r²SCAN+rVV10": 0.6, "rev-vdW-DF2": 0.6, "r²SCAN+rVV10 with spin–orbit coupling": 0.6}, "notes_on_the_results": {"caution": ["In r²SCAN+rVV10, rev-vdW-DF2, r²SCAN+rVV10 with spin–orbit coupling and r²SCAN+rVV10 in VASP a carrier spreads over the cell, unlike in HSE06. At the charge +1, r²SCAN+rVV10 has another shape or spin than HSE06, and rev-vdW-DF2 starts from that."]}}, {"transition": "(+1/0)", "caution": "Some of these results are doubtful; see the notes after them.", "from_the_vacuum_eV": {"HSE06": -5.17, "screened hybrid": -5.15, "r²SCAN+rVV10": -5.31, "rev-vdW-DF2": -5.55, "r²SCAN+rVV10 with spin–orbit coupling": -5.3, "r²SCAN+rVV10 in VASP": -5.31}, "above_the_valence_band_eV": {"HSE06": 1.89, "screened hybrid": 2.34, "r²SCAN+rVV10": 1.4, "rev-vdW-DF2": 0.97, "r²SCAN+rVV10 with spin–orbit coupling": 1.34}, "below_the_conduction_band_eV": {"HSE06": 0.29, "screened hybrid": 0.71, "r²SCAN+rVV10": 0.22, "rev-vdW-DF2": 0.25, "r²SCAN+rVV10 with spin–orbit coupling": 0.22}, "notes_on_the_results": {"caution": ["In r²SCAN+rVV10, rev-vdW-DF2, r²SCAN+rVV10 with spin–orbit coupling and r²SCAN+rVV10 in VASP a carrier spreads over the cell, unlike in HSE06. At the charge +1, r²SCAN+rVV10 has another shape or spin than HSE06, and rev-vdW-DF2 starts from that. At the charge 0, r²SCAN+rVV10 has another shape or spin than HSE06, and rev-vdW-DF2 starts from that."]}}, {"transition": "(0/-1)", "caution": "Some of these results are doubtful; see the notes after them.", "from_the_vacuum_eV": {"HSE06": -4.81, "screened hybrid": -4.82}, "above_the_valence_band_eV": {"HSE06": 2.25, "screened hybrid": 2.68}, "below_the_conduction_band_eV": {"HSE06": -0.07, "screened hybrid": 0.38}, "notes_on_the_results": {"caution": ["The defect overlaps its images, so this value depends on the cell's size. At the charge 0, r²SCAN+rVV10 has another shape or spin than HSE06, and rev-vdW-DF2 starts from that."]}}], "agreement_of_the_methods": "HSE06, r²SCAN+rVV10 and rev-vdW-DF2 agree on the sign of the formation energy from the elements, and span 0.70 eV, or 23% of the largest. HSE06, screened hybrid, r²SCAN+rVV10 and rev-vdW-DF2 agree on its charge at mid-gap, though a level lies close to there. From the vacuum, the 4 functionals' (+2/+1) levels span 0.31 eV, or 14% of HSE06's gap. From the vacuum, the 4 functionals' (+1/0) levels span 0.40 eV, or 18% of HSE06's gap. From the vacuum, the 2 functionals' (0/-1) levels span 0.01 eV, or 0% of HSE06's gap.", "states": [{"charge": 2, "method": "HSE06", "net_spin_μB": 1, "structure": "One La lies 1.12 Å outwards and 1.14 Å sideways from a site of S, with 3 S at 2.71, 2.95 and 3.09 Å and 4 Hf at 3.33, 3.66, 4.16 and 4.24 Å. The sheet bends by 0.5 Å across the cell.", "largest_moments_μB": ["La 0.32", "Hf 0.18", "Hf 0.09", "Hf 0.05"], "Bader_charges_e": ["La +1.43"], "one_electron_levels_in_the_gap_eV": {"HSE06": ["0.74: up, filled, 47% on Hf, 27% on La, 26% on S", "1.59: up, filled, 41% on Hf, 32% on S, 27% on La", "0.98: down, filled, 48% on Hf, 27% on La, 26% on S"], "r²SCAN+rVV10 with spin–orbit coupling": ["0.57: filled", "0.75: filled", "1.24: filled"]}, "charge_correction_eV": 2.32, "nearest_atoms": ["La 0.57 -0.03 2.13", "S 3.00 0.09 0.93", "S 1.13 -2.75 1.13", "Hf -0.60 -2.06 -0.67", "Hf -2.50 1.13 -0.55", "S 1.16 2.80 1.04", "Hf 1.31 1.10 -0.91", "S -2.31 2.98 1.16", "S -2.28 -2.94 1.08", "S -4.06 0.04 1.10"], "next_states_found": [{"higher_by_eV": {"HSE06": 0.05}, "net_spin_μB": 1, "structure": "One La lies 1.16 Å outwards and 1.18 Å sideways from a site of S, with 3 S at 2.75 (×2) and 3.72 Å and 4 Hf at 3.49 (×2), 4.06 and 4.42 Å. The sheet bends by 0.4 Å across the cell."}]}, {"charge": 1, "method": "HSE06", "net_spin_μB": 2, "structure": "One La lies 1.05 Å outwards and 1.01 Å sideways from a site of S, with 4 S at 2.80, 2.83, 3.58 and 3.70 Å and 4 Hf at 3.33, 3.36 and 4.11 (×2) Å. The sheet bends by 0.4 Å across the cell.", "largest_moments_μB": ["La 0.58", "Hf 0.27", "Hf 0.27", "Hf 0.10", "Hf 0.08", "Hf 0.08"], "Bader_charges_e": ["La +1.32"], "one_electron_levels_in_the_gap_eV": {"HSE06": ["0.67: up, filled, 48% on Hf, 26% on La, 26% on S", "1.51: up, filled, 43% on Hf, 29% on S, 28% on La", "1.73: up, filled, 44% on Hf, 34% on S, 22% on La", "1.09: down, filled, 50% on Hf, 25% on La, 25% on S"], "r²SCAN+rVV10 with spin–orbit coupling": ["0.53: filled", "0.74: filled", "1.17: filled"]}, "charge_correction_eV": 0.67, "nearest_atoms": ["La 0.45 -0.23 2.09", "S 3.02 0.22 1.07", "S 1.29 -2.74 1.10", "Hf -2.32 1.31 -0.52", "Hf -0.43 -1.85 -0.72", "Hf 1.37 1.25 -0.75", "S 1.28 3.10 1.09", "S -2.10 -2.72 1.09", "S -2.20 3.21 1.15", "S -3.92 0.24 1.14"], "next_states_found": [{"higher_by_eV": {"HSE06": 0.01}, "net_spin_μB": 0, "structure": "One La lies 1.07 Å outwards and 1.11 Å sideways from a site of S, with 3 S at 2.70, 2.96 and 3.07 Å and 4 Hf at 3.29, 3.59, 4.13 and 4.16 Å. The sheet bends by 0.5 Å across the cell."}]}, {"charge": 0, "method": "HSE06", "net_spin_μB": 3, "structure": "One La lies 1.05 Å outwards and 1.07 Å sideways from a site of S, with 4 S at 2.79 (×2) and 3.69 (×2) Å and 4 Hf at 3.31 (×2), 4.00 and 4.15 Å. The sheet bends by 0.4 Å across the cell.", "largest_moments_μB": ["La 0.61", "Hf 0.35", "Hf 0.35", "Hf 0.14", "Hf 0.14", "Hf 0.14", "Hf 0.11"], "Bader_charges_e": ["La +1.26"], "one_electron_levels_in_the_gap_eV": {"HSE06": ["0.63: up, filled, 48% on Hf, 26% on La, 26% on S", "1.41: up, filled, 43% on Hf, 29% on S, 28% on La", "1.62: up, filled, 45% on Hf, 35% on S, 20% on La", "1.92: up, filled, 54% on Hf, 42% on S", "1.10: down, filled, 50% on Hf, 25% on La, 24% on S"], "r²SCAN+rVV10 with spin–orbit coupling": ["0.56: filled", "0.73: filled", "1.22: filled"]}, "nearest_atoms": ["La 0.00 0.54 2.14", "S -1.75 2.47 1.15", "S 1.76 2.47 1.15", "Hf 0.00 -2.68 -0.49", "Hf 1.79 0.52 -0.64", "Hf -1.78 0.52 -0.65", "S 3.40 -0.49 1.13", "S -3.39 -0.49 1.13", "S 1.72 -3.55 1.18", "S -1.71 -3.55 1.17"], "next_states_found": [{"higher_by_eV": {"HSE06": 0.01}, "net_spin_μB": 1, "structure": "One La lies 1.05 Å outwards and 1.09 Å sideways from a site of S, with 4 S at 2.79 (×2) and 3.69 (×2) Å and 4 Hf at 3.29 (×2), 3.96 and 4.17 Å. The sheet bends by 0.4 Å across the cell."}]}, {"charge": -1, "method": "HSE06", "net_spin_μB": 2, "structure": "One La lies 1.07 Å outwards and 1.18 Å sideways from a site of S, with 2 S at 2.77 Å and 4 Hf at 3.22 (×2), 3.83 and 4.21 Å. The sheet bends by 0.3 Å across the cell.", "largest_moments_μB": ["La 0.44", "Hf 0.29", "Hf 0.29", "Hf 0.11", "Hf 0.09", "Hf 0.09"], "Bader_charges_e": ["La +1.20"], "one_electron_levels_in_the_gap_eV": {"HSE06": ["0.72: up, filled, 49% on Hf, 27% on La, 24% on S", "1.41: up, filled, 44% on Hf, 28% on La, 27% on S", "1.58: up, filled, 50% on Hf, 35% on S, 15% on La", "1.84: up, filled, 54% on Hf, 40% on S, 6% on La", "0.98: down, filled, 51% on Hf, 25% on S, 24% on La", "1.71: down, filled, 50% on Hf, 36% on S, 14% on La"]}, "charge_correction_eV": 0.28, "nearest_atoms": ["La 0.00 0.59 2.21", "S -1.81 2.46 1.25", "S 1.81 2.45 1.25", "Hf 0.00 -2.69 -0.43", "Hf -1.70 0.49 -0.53", "Hf 1.70 0.49 -0.53", "S 3.43 -0.54 1.19", "S -3.43 -0.54 1.19", "S 1.72 -3.62 1.22", "S -1.72 -3.62 1.22", "Hf 0.00 3.52 -0.25", "S -1.89 -1.71 -1.78", "S 1.89 -1.71 -1.78"]}], "lowest_neutral_shapes_of_the_search": [{"method": "r²SCAN+rVV10, roughly, in the small cell", "above_the_lowest_eV": 0.0, "net_spin_μB": 1, "structure": "One La lies 0.97 Å outwards and 0.85 Å sideways from a site of S, with 4 S at 2.87, 2.92, 3.51 and 3.68 Å and 4 Hf at 3.28, 3.31, 3.86 and 4.14 Å. The sheet bends by 0.2 Å across the cell."}, {"method": "r²SCAN+rVV10, roughly, in the small cell", "above_the_lowest_eV": 0.64, "net_spin_μB": 1, "structure": "One S lies 0.10 Å beyond the sheet's outer plane of atoms, with 3 Hf at 2.54, 2.62 and 2.88 Å and 1 La at 2.82 Å. One La lies 1.04 Å outwards and 0.85 Å sideways from a site of S, with 4 S at 2.82, 2.86, 3.05 and 3.32 Å and 4 Hf at 3.32, 3.54 (×2) and 4.28 Å. A site of S is empty, and around it Hf–Hf is 3.74 and 4.08 (×2) Å, against 3.63 Å in the perfect sheet. Those two sites are 3.63 Å apart, in one plane of atoms. The sheet bends by 0.2 Å across the cell."}], "run_times": ["r²SCAN+rVV10 single point in our DFT code (36 atoms): 14 s on 4 vCPUs (AMD EPYC).", "r²SCAN+rVV10 rough relaxations of the search, up to eight in turn, in our DFT code, 18 runs (36 atoms): 116 to 10,297 s each on 4 vCPUs (AMD EPYC 9755).", "relaxations with a learned potential, and not DFT (36 atoms): 3 s on one shared H100.", "r²SCAN+rVV10 single point in our DFT code, 5 runs (108 atoms): 43 to 500 s each on 16 vCPUs (AMD EPYC, AMD EPYC 9755).", "r²SCAN+rVV10 relaxation in our DFT code, 14 runs (108 atoms): 174 to 1,292 s each on 16 vCPUs (AMD EPYC 9755, Intel Xeon 6975P-C).", "HSE06 single point in our DFT code (108 atoms): 17 s on one H200.", "HSE06 relaxation in our DFT code, 11 runs (108 atoms): 20 to 73 s each on one H100.", "HSE06 search for a lower electronic state in our DFT code, 6 runs (108 atoms): 38 to 79 s each on one H100.", "r²SCAN+rVV10 search for a lower electronic state in our DFT code, 6 runs (108 atoms): 530 to 1,961 s each on 16 vCPUs (AMD EPYC 9755).", "screened hybrid single point in our DFT code (108 atoms): 38 s on one H200.", "screened hybrid single point with a search for a lower electronic state in our DFT code, 4 runs (108 atoms): 123 to 138 s each on one H100.", "rev-vdW-DF2 single point in our DFT code (108 atoms): 30 s on 16 vCPUs (AMD EPYC).", "rev-vdW-DF2 relaxation with a search for a lower electronic state in our DFT code, 4 runs (108 atoms): 394 to 689 s each on 16 vCPUs (AMD EPYC 9755).", "r²SCAN+rVV10 spin–orbit single point in our DFT code (108 atoms): 22 s on one H100.", "r²SCAN+rVV10 spin–orbit single point with a search for a lower electronic state in our DFT code, 3 runs (108 atoms): 54 to 74 s each on one H100."]}